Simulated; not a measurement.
{"formula": "Ca5YMg6", "space_group": "Immm", "property": "plasma frequency and Fermi velocity", "method": {"name": "r²SCAN", "program": "The DFT code and BoltzTraP2 26.3.1", "known_error": "In our tests on 28 metals, its plasma frequencies missed the measured ones by 13% in the median and were mostly too high, most of all in the magnets Fe and FeSn, at 1.7 and 2.6 times the measured."}, "notes": ["BoltzTraP2 interpolated the bands from 5117 irreducible k-points. The sums over the Fermi surface are at 300 K, without spin–orbit coupling. The plasma frequency is Drude's, unscreened. All electrons are taken to have one mean free path λ, which isn't calculated. Correlations that make electrons heavier are left out."], "values": {"plasma_frequency_eV": 4.27, "rms_fermi_velocity_1e5_m_per_s": 5.31, "resistivity_times_mean_free_path_1e-16_ohm_m2": 15.3, "lowest_plasma_frequency_eV": 3.97, "highest_plasma_frequency_eV": 4.5, "resistivity_times_mean_free_path_along_best_axis_1e-16_ohm_m2": 14.2, "resistivity_times_mean_free_path_along_worst_axis_1e-16_ohm_m2": 16.2}, "structure": {"cell": {"a": 5.574, "b": 7.878, "c": 16.736}, "sites": [["Ca", "2a", 0, 0, 0], ["Ca", "4i", 0, 0, 0.3321], ["Ca", "4j", 0.5, 0, 0.1648], ["Y", "2d", 0.5, 0, 0.5], ["Mg", "4h", 0, 0.2368, 0.5], ["Mg", "8l", 0, 0.2575, 0.1638]], "relaxed_in": "r²SCAN", "starting_structure": "a calculated one from the Alexandria database"}, "ground_state": {"method": "r²SCAN", "program": "dft", "energy_above_hull_meV_per_atom": 19, "magnetic_order": "none"}, "notes_on_the_results": {"notes": ["The plasma frequency is 4.50 eV along a, 4.31 along c and 3.97 along b, with a root mean square of 4.27. On their own k-mesh, these sums have 0.76 states per eV and atom at the Fermi level.", "The resistivity times λ is 14.2 × 10⁻¹⁶ Ω m² along a, 15.6 along c and 16.2 along b, with a harmonic mean of 15.3."]}, "run_times": {"this_property": ["r²SCAN single point with band energies, 13 runs (12 atoms, 135 k-points): from 10 s (bands at 42 k-points) to 61 s (bands at 1,705 k-points) on 16 vCPUs (AMD EPYC), summing to 6.6 min.", "BoltzTraP2, band interpolation and Boltzmann transport, 5 runs (12 atoms, 10 bands): from 4 s (42 irreducible k-points) to 16 s (1,734 irreducible k-points) on 4 vCPUs (AMD EPYC), summing to 37 s.", "BoltzTraP2, band interpolation and Boltzmann transport (12 atoms, 10 bands, 5,117 irreducible k-points): 67 s on 32 vCPUs (AMD EPYC).", "Together these used 2.4 vCPU-hours."]}}